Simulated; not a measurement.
{"formula": "AuSn", "space_group": "Pnma", "property": "electron–phonon coupling and superconductivity", "method": {"name": "Harmonic phonons and their coupling to the electrons by linear response in r²SCAN, without spin–orbit coupling, and then the isotropic Eliashberg equations, with an assumed μ* of 0.13, the conventional value (arXiv:cond-mat/9604124), which we take at the phonons' root mean square energy", "program": "dft", "known_error": "In our tests on 39 superconductors it gave 0.3 to 5.5 times the measured transition temperature, and typically 1.3 times, on 20 its λ was typically 1.5 times the value inferred from experiment, and a few metals that hardly superconduct, or don't, got transitions of up to 12 K."}, "notes": ["The mesh of phonons stands for a supercell 11 Å wide. The electrons' smearing of 0.4 eV, with which the phonons were calculated, can hide a weak charge-density wave. For the sums over the Fermi surface, the phonons and their coupling were interpolated onto a much denser mesh.", "With an eighth of the points on the mesh for the Fermi surface, λ comes out within 1%, and the transition within 0.1 K. The full mesh's density of states is within 3% of the converged one. The phonons' own mesh wasn't refined. At q = (0.5, 0, 0), q = (0.5, 0, 0.5), q = (0.5, 0.5, 0) and q = (0.5, 0.5, 0.5) in the reciprocal axes of the cell that is given, where a distortion would double the primitive cell, the phonons are merely interpolated, so an instability there could be missed.", "Spin–orbit coupling is left out, which may matter with Au.", "Our own script gets the gap at 0 K, which is Δ and not 2Δ, from the isotropic transition by Mitrović's fit, the coherence length from that gap, and the penetration depth from λ and the plasma energy, as means over directions for a crystal without defects."], "values": {"electron_phonon_coupling_lambda": 0.77, "lambda_by_the_element_that_moves": {"Au": 0.43, "Sn": 0.34}, "three_lowest_branches_share_of_lambda_percent": 27, "most_strongly_coupled_share_of_the_zone_that_gives_half_of_lambda_percent": 46, "superconducting_temperature_K": 2.6, "superconducting_temperature_at_other_mu_star_K": {"0.10": 3.4, "0.16": 1.9}, "superconducting_temperature_anisotropic_K": 2.6, "superconducting_temperature_by_mcmillans_formula_K": 2.8, "superconducting_temperature_by_allen_and_dynes_formula_K": 2.9, "superconducting_gap_meV": 0.41, "gap_spread_percent": 26, "london_penetration_depth_nm": 34, "coherence_length_nm": 330, "sommerfeld_coefficient_with_phonon_enhancement_mJ_per_K2_per_mol_of_formula_units": 3.4, "states_of_both_spins_at_fermi_level_per_eV_per_atom": 0.41, "plasma_energy_eV": 7.8, "root_mean_square_fermi_speed_1e6_m_per_s": 1.12, "coupling_weighted_logarithmic_mean_phonon_energy_meV": 7.1, "coupling_weighted_root_mean_square_phonon_energy_meV": 9.0, "lambda_times_mean_square_phonon_energy_meV2": 62, "phonon_energy_below_which_half_of_lambda_lies_meV": 6.8, "highest_phonon_energy_meV": 18}, "measured": ["Measured on AuSn (B8_1, P63/mmc): superconducting temperature 1.25 K."], "structure": {"cell": {"a": 8.609, "b": 3.639, "c": 5.614}, "sites": [["Au", "4c", 0.0908, 0.25, 0.1654], ["Sn", "4c", 0.1516, 0.25, 0.6585]], "relaxed_in": "r²SCAN", "starting_structure": "a calculated one from the Alexandria database"}, "ground_state": {"method": "r²SCAN", "program": "dft", "energy_above_hull_meV_per_atom": 32, "magnetic_order": "none"}, "notes_on_the_results": {"notes": ["The anisotropic transition temperature is from equations that let the gap vary over the Fermi surface, and follow the density of states away from the Fermi level. At a quarter of that temperature, the middle 90% of the states at the Fermi level have gaps of 0.35 to 0.46 meV, a spread of 26% of their mean.", "The remaining notes are on the crystal's structure and ground state.", "The crystal lies 32 meV per atom above another structure of this formula, a measured one (COD 1510301) in space group P6_3/mmc."]}, "run_times": {"this_property": ["r²SCAN single point, 2 runs (8 atoms): 5 s (48 k-points) and 23 s (480 k-points) on 4 vCPUs (AMD EPYC).", "r²SCAN relaxation, 2 runs (8 atoms, 5 steps): 9 s (210 k-points) and 16 s (480 k-points) on 16 vCPUs (AMD EPYC).", "r²SCAN DFPT electron–phonon coupling with its ground state, Boltzmann resistivity and Eliashberg equations (8 atoms, 216 k-points, 8-point q-mesh, 4,096-point fine k- and q-mesh): 68 min on 60 vCPUs (Intel Xeon).", "Together these used 68 vCPU-hours."]}}